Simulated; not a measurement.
{"formula": "Sr2Au4In3", "space_group": "Cmce", "property": "Mössbauer parameters", "of": {"nucleus": "197Au"}, "method": {"name": "r²SCAN", "program": "dft", "known_error": "Those of linear gold(I) were 11 to 38% too small, and those of square-planar gold(III) up to 1.9 mm/s off, most of all where the measured one is near zero."}, "notes": ["Spin–orbit coupling is left out, which can move the gradients at and beside Au and In. In our tests it moved some heavy elements' by next to nothing, and Bi's in Bi₂Se₃ by over half.", "Where the asymmetry is near 1, the signs and Vzz's axis say little.", "The line was fitted to shifts from −1.47 to +2.45 mm/s, so one outside that range may be further off."], "caution": "Some of these results are doubtful; see the notes after them.", "values": {"sites": {"Au1": {"isomer_shift_mm_per_s": null, "quadrupole_splitting_mm_per_s": 1.6, "Vzz_1e21_V_per_m2": 14.6, "asymmetry": 0.42, "Vzz_axis": "at 88° to its shortest bond (to In)"}, "Au2": {"isomer_shift_mm_per_s": null, "quadrupole_splitting_mm_per_s": -0.62, "Vzz_1e21_V_per_m2": -5.11, "asymmetry": 0.95, "Vzz_axis": "at 46° to its shortest bond (to In)"}}}, "structure": {"cell": {"a": 6.362, "b": 16.652, "c": 8.221}, "sites": [["Sr", "8f", 0, 0.1082, 0.4122], ["Au", "8e", 0.25, 0.4472, 0.25], ["Au", "8f", 0, 0.1813, 0.0368], ["In", "4a", 0, 0, 0], ["In", "8e", 0.25, 0.2784, 0.25]], "relaxed_in": "r²SCAN", "starting_structure": "a calculated one from the Alexandria database"}, "ground_state": {"method": "r²SCAN", "program": "dft", "energy_above_hull_meV_per_atom": 53, "magnetic_order": "none"}, "notes_on_the_results": {"notes": ["The parameters are for atoms at rest. Velocities are for the γ ray of 77.3 keV. The splitting has the sign of eQVzz, for the ground level's tabulated quadrupole moment Q of +547 mb (Stone, IAEA, INDC(NDS)-0833, 2021). A site's number counts its element's sites in the structure's order.", "At Au1 the isomer shift comes out as +4.89 mm/s.", "At Au2 the isomer shift comes out as +4.36 mm/s.", "At Au2, a coarser mesh of k-points changes the quadrupole splitting by 0.07 mm/s.", "By Löwdin's projections in the DFT code, Au1's d orbitals hold 9.69 electrons, and dxy + dx²−y² − (dxz + dyz)/2 − dz² is −0.03, with z along the axis of Vzz; Au2's d orbitals hold 9.65 electrons, and dxy + dx²−y² − (dxz + dyz)/2 − dz² is +0.04, with z along the axis of Vzz. These counts move charge from anions to cations, so they compare only between sites with like neighbours, and to about 0.03 electron. A positive imbalance makes Vzz more positive, but uneven p orbitals, which aren't counted, often outweigh it.", "The isomer shift is against a source in Pt, from the density at the nucleus by a straight line that is fitted to the measured shifts of 12 sites. It misses those by nearly a fifth of their range, so the shift isn't given as a value."]}, "run_times": {"this_property": ["r²SCAN single point with electric field gradients (18 atoms, 480 k-points): 3.1 min on 4 vCPUs (Intel Xeon).", "r²SCAN single point with electric field gradients on a coarser k-mesh as a check (18 atoms, 216 k-points): 54 s on 4 vCPUs (Intel Xeon).", "r²SCAN single point (18 atoms, 216 k-points): 46 s on 16 vCPUs (Intel Xeon).", "Together these used 28 vCPU-minutes."]}}